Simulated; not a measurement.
{"formula": "CaYNi10", "space_group": "Pmmm", "property": "magnetocrystalline anisotropy and orbital moments", "method": {"name": "r²SCAN with spin–orbit coupling, in the projected form, by second variation, summed by tetrahedra, without the spins' canting", "program": "dft", "known_error": "On 20 ferromagnetic metals in our tests, given their measured structures and orders, it had the measured easy direction for 16 and the anisotropy constant within a factor of two for 10, but another order can reverse its sign. r²SCAN has no unique form for spins that can tilt. On 60 random magnets with small cells, in the DFT code but with smearing, older PAW data and coarser k-meshes, the spin–orbit part in its multicollinear form, which we trust less, differed from the projected form's by a median of 21%, and had the other sign for 6."}, "notes": ["The anisotropy field is 2K/M, the magnetic hardness is √(K/μ₀M²), and the bound on the energy product is for a coercivity as large as that field.", "The anisotropy is for 0 K, and includes the dipolar energy. We haven't tested the orbital moments against measurements.", "An element's sites are numbered as they come in the structure.", "The remaining notes are on the crystal's structure and ground state.", "r²SCAN can give a metal moments that are too large, or that the real one lacks, and can choose the wrong order."], "structure": {"cell": {"a": 3.902, "b": 4.864, "c": 8.418}, "sites": [["Ca", "1a", 0, 0, 0], ["Y", "1g", 0, 0.5, 0.5], ["Ni", "1d", 0.5, 0, 0.5], ["Ni", "1f", 0.5, 0.5, 0], ["Ni", "2q", 0, 0, 0.3341], ["Ni", "2r", 0, 0.5, 0.1674], ["Ni", "4v", 0.5, 0.2523, 0.2527]], "relaxed_in": "r²SCAN", "starting_structure": "a calculated one from the Alexandria database"}, "values": {"anisotropy_constant_MJ_per_m3": 0.76, "anisotropy_energy_meV_per_magnetic_atom": 0.076, "easy_axis": "a", "direction_is_clear_of_the_k_point_error": true, "anisotropy_field_T": 6.2, "magnetic_hardness_parameter": 3.2, "bound_on_the_energy_product_kJ_per_m3": 19, "spin_magnetisation_T": 0.31, "orbital_moments_μB": {"spins along a": {"Y": -0.005, "Ni1": 0.038, "Ni2": 0.047, "Ni3": 0.03, "Ni4": 0.036, "Ni5": 0.041}, "spins along b": {"Y": -0.004, "Ni1": 0.032, "Ni2": 0.037, "Ni3": 0.039, "Ni4": 0.041, "Ni5": 0.037}}}, "ground_state": {"method": "r²SCAN", "program": "dft", "energy_above_hull_meV_per_atom": 0, "magnetic_order": "ferromagnetic"}, "notes_on_the_results": {"notes": ["Spin–orbit coupling is added to the collinear state by second variation. In r²SCAN the spin moments within atomic spheres are Ca −0.05, Y −0.08, Ni1 0.53, Ni2 0.57, Ni3 0.44, Ni4 0.49, Ni5 0.54 μB.", "The easiest direction is a. Spins along b cost 0.076 meV per magnetic atom more, and along c, the hardest, 0.078. The barrier between the first two is K = 0.76 MJ/m³, to within about 0.07 from the k-points and how they are summed.", "In meV per magnetic atom, the energy along b less that along a is made of +0.061 from spin–orbit coupling in second variation with smearing, +0.014 from removing the smearing and +0.001 from the dipolar fields between the atoms (without a sample's shape). Half the change in each element's spin–orbit energy is Ca +0.000, Y +0.000, Ni +0.060. That splits what two elements cause together equally between them, and would add up to the first part if second order were exact.", "Orbital moments are means over a site's atoms, projected on orthogonalised (Löwdin) atomic orbitals, in second variation, and positive where parallel to the atom's spin.", "The dipolar part is summed over the spin density of the run without spin–orbit coupling. It leaves out each atom's field on itself, taking an atom to be all the points that lie nearest to it.", "In its projected form, r²SCAN sees the spin density only along the direction that is being tested, so a tilt of the spins away from that direction has no exchange field. Symmetry lets the spins cant when they lie along some of these directions. The projected form leaves out the energy of that canting, which can exceed the whole anisotropy, and reverse its sign.", "The finest k-mesh has 6,912 points. The directions' energies are summed on it by tetrahedra, which have no smearing but converge more slowly with the k-mesh. The density, the spin and orbital moments and the elements' shares have a Gaussian smearing of 0.1 eV. The PAW data and the cutoff, of 528 eV, are the defaults of the DFT code."]}, "run_times": {"this_property": ["r²SCAN single point (12 atoms, 256 k-points, spin-polarised): 45 s on 8 vCPUs (Intel Xeon).", "NumPy and SciPy, dipolar sum over the spin density: 8 s on 8 vCPUs (Intel Xeon).", "r²SCAN single point with force-theorem magnetic anisotropy, continued from the converged state, 2 runs (12 atoms, 256 k-points, spin-polarised): 6.1 min (2,048-point k-mesh for the non-self-consistent bands) and 21 min (6,912-point k-mesh for the non-self-consistent bands) on 8 vCPUs (Intel Xeon).", "Together these used 3.8 vCPU-hours."]}}